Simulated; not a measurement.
{"material": "A free film of monoclinic (P2₁/c) Hf0.5Zr0.5O2 with (-111) faces, 5 layers of cations thick, at its crystal's own lattice, with 4 × (O replaced by NH) on each face of the cell", "series": ["A free film of monoclinic (P2₁/c) Hf0.5Zr0.5O2 with (-111) faces, 5 layers of cations thick, at its crystal's own lattice, with both faces ended alike. What changes is the ending.", "A free film of a compound in the phase monoclinic (P2₁/c) with (-111) faces, 5 layers of cations thick, at its crystal's own lattice, with 4 × (O replaced by NH) on each face of the cell. What changes is the compound.", "A free film of monoclinic (P2₁/c) Hf0.5Zr0.5O2 with (-111) faces, 5 layers of cations thick, at its crystal's own lattice, with n × (O replaced by NH) on each face of the cell. What changes is the number n.", "A free film of Hf0.5Zr0.5O2 with faces that come from the fluorite cube's {111}, 5 layers of cations thick, at its crystal's own lattice, with 4 × (O replaced by NH) on each face of the cell. What changes is the phase and its face."], "method": "Plane-wave PAW DFT in VASP 6.6.1, with static nuclei and a 600 eV cutoff, on a neutral periodic film of Zr10Hf10O32N8H8 with 14 Å of vacuum and a dipole correction. It was cut from the crystal's r²SCAN+rVV10 structure (indexed on a cell of 5.107, 5.209 and 5.268 Å at 90.0°, 99.2° and 90.0°), with a face of 6.726 × 7.295 Å at 63.6°. Hf and Zr fill alternate planes, which cross the film. Energies are on a 1×2 k-mesh that is shifted off Γ. Levels are on a 2×2 one with Γ, which can miss a band's edge, and so are HSE06's energies, as differences from r²SCAN+rVV10's. One-shot HSE06 is HSE06's energy and levels on r²SCAN+rVV10's orbitals, without self-consistency. There is no vibrational energy, substrate or electrode. The learned potential PET-MAD, with an electrostatic term of ours, relaxed 1537 arrangements of a face on 1 cut of the crystal, with the inside held, and then 46 whole films. It also relaxed 1 start made from the forms that like films take at another thickness or strain, in a smaller cell or in a like compound, or from its own with Hf and Zr exchanged. This film comes from such a start. With steps from PET-MAD, r²SCAN+rVV10 relaxed 7 structures, and this is the lowest that keeps the phase. The others ended +0.08, +0.16, +0.16, +0.22, +0.30 and +0.38 eV from it. No larger cell was searched, and no other phase unless this film or a like one fell into it. Every atom was free, with no symmetry. The other functionals' values are single points on that structure and on its crystal's. By our own marks, a film keeps its phase if at most a twentieth of its middle layers' bonds break, as few are new, and as vectors they lie within 0.42 Å of the crystal's on average. A bond that moves by over 1.2 Å counts as broken.", "known_errors": ["We have no measured energy for this sort of ending.", "The crystals' ionisation energies in HSE06, one-shot or self-consistent, against 9 from photoemission on oxides and GaN: 7% off on average (our mark is 10%), and 3 are too large in size; the changes between them are 71% off (mark 50%), and 24 of 27 go the right way. This missed our marks.", "A search with twice the effort, from another seed, found a lower form, by over 0.02 J/m², in 3 of 34 films with an ending or moved ions that keep their phase. The largest gain was 0.09 J/m², or 8% of their mean surface energy.", "The records give the forms so found, but a film with no such start may have missed as much.", "With hydrogen on the faces, the levels depend on which of several nearly tied arrangements is lowest. In 33 of our first 94 watered films with several forms, those within 0.1 eV of each other differed by over 0.5 eV in the vacuum's step, and by up to 1.9 eV, or 30% of an ionisation energy.", "In PBEsol, Quantum ESPRESSO's energies for each area differ from VASP's by 1.1% on average, in 82 of our bare films.", "On average over the 306 of our bare Hf0.5Zr0.5O2 films that had both, one-shot HSE06 differs from self-consistent HSE06 by 0.2% in the energy for each area, +0.05 eV (+0.6%) in the ionisation energy and +0.13 eV (+2.4%) in the gap."], "thickness_at_the_crystal's_density_nm": 1.57, "r²SCAN+rVV10_phase": "Of the 50 bonds that its middle has as cut, it has broken 0, and it has made 0 new. As vectors they lie 0.06 Å from the crystal's. The coordination there is 6.7. So it keeps its phase.", "energies": {"about": "The film's energy over that of its crystal and the gases, for the area of its two faces, so it's their mean. The cell takes up 8 NH3 and gives off 8 H2O, as free molecules at 0 K.", "surface_energy_J_per_m2": {"r²SCAN+rVV10": 3.06, "r²SCAN": 2.873, "PBEsol": 2.621, "LDA": 2.838, "one-shot HSE06": 2.635, "spread_as_percent_of_the_main_value": 14}, "the_compound's_usual_phase": "monoclinic (P2₁/c)", "the_film's_energy_over_that_phase's_crystal_and_the_gases_meV_per_cation": {"r²SCAN+rVV10": 839.6, "r²SCAN": 788.5, "PBEsol": 719.1, "LDA": 778.7, "one-shot HSE06": 723.1}, "coverage": "9.10 × (O replaced by NH) per nm²", "energy_of_the_change_from_the_bare_film_eV": {"for": "each (O replaced by NH)", "r²SCAN+rVV10": 1.119, "r²SCAN": 1.15, "PBEsol": 1.025, "LDA": 1.026, "one-shot HSE06": 1.065, "methods_agree_on_the_sign": "yes"}}, "r²SCAN+rVV10_stress": {"about": "The film's stress beyond its crystal's, as the mean of its two faces. It's positive where a face would shrink, and x is along the cell's first axis.", "surface_stress_N_per_m": {"xx": 1.43, "yy": 1.95, "xy": -0.49}}, "levels_eV": {"the_top's_vacuum_over_the_bottom's": {"r²SCAN+rVV10": -0.02, "r²SCAN": -0.02, "PBEsol": -0.02, "LDA": -0.02}, "about_the_edges": "Against the vacuum beside each face. The film's own edges are its last filled and first empty levels, wherever in the film they lie. The crystal's edges are those of the bulk, placed by the mean potential at the middle layers' cations, so they leave out surface states and confinement.", "the_film's_own_edges": {"r²SCAN+rVV10": {"top": {"ionisation_energy": 4.72, "electron_affinity": 0.93}, "bottom": {"ionisation_energy": 4.74, "electron_affinity": 0.95}, "gap": 3.79}, "one-shot HSE06": {"top": {"ionisation_energy": 5.33, "electron_affinity": 0.75}, "bottom": {"ionisation_energy": 5.35, "electron_affinity": 0.77}, "gap": 4.58}}, "the_crystal's_edges": {"r²SCAN+rVV10": {"top": {"ionisation_energy": 4.96, "electron_affinity": 0.69}, "bottom": {"ionisation_energy": 4.98, "electron_affinity": 0.71}, "gap": 4.27}, "one-shot HSE06": {"top": {"ionisation_energy": 5.69, "electron_affinity": 0.25}, "bottom": {"ionisation_energy": 5.71, "electron_affinity": 0.27}, "gap": 5.44}}, "change_in_the_crystal's_ionisation_energy_from_the_bare_film_as_the_faces'_mean": {"r²SCAN+rVV10": -2.24, "one-shot HSE06": -2.24, "methods_agree_on_the_sign": "yes"}}, "r²SCAN+rVV10_structure": {"about": "Coordinations are Hoppe's effective ones, with their weighted bond lengths. An anion's charge is Bader's, with its hydrogens'. A face's anions are those down to 1.2 Å under its outer layer of cations.", "space_group_within_0.05_A": "P1", "its_cut_leaves_two_like_faces": true, "the_crystal": {"coordination": 6.7, "bond_A": 2.134, "bader_charge_e": 2.67, "anions": ["4 O on 3 cations at 2.09 Å, -1.31 e", "4 O on 4 cations at 2.20 Å, -1.36 e"]}, "layers_of_cations_from_the_top": {"coordination": [5.9, 6.8, 6.7, 6.8, 5.9], "bond_A": [2.147, 2.145, 2.131, 2.145, 2.146], "bader_charge_e": [2.56, 2.63, 2.66, 2.63, 2.56]}, "spacings_between_them_A": [3.129, 3.159, 3.157, 3.126], "their_changes_from_the_crystal's_percent": [-0.6, 0.4, 0.3, -0.7], "each_face's_anions_and_any_foreign_ones_inside": {"top": ["2 NH on 3 cations at 2.26 Å, -1.25 e", "1 NH2 on 2 cations at 2.30 Å, -0.63 e", "3 O on 3 cations at 2.11 Å, -1.33 e", "2 O on 4 cations at 2.18 Å, -1.36 e"], "bottom": ["2 NH on 3 cations at 2.26 Å, -1.25 e", "1 NH2 on 2 cations at 2.29 Å, -0.64 e", "3 O on 3 cations at 2.11 Å, -1.33 e", "2 O on 4 cations at 2.18 Å, -1.36 e"], "inside": ["2 N on 4 cations at 2.14 Å, -1.68 e"]}, "cell_A": [[6.726, 0.0, 0.0], [3.239, 6.537, 0.0], [0.0, 0.0, 31.0]], "fractional_positions": {"H": "0.8726 0.1082 0.7735; 0.7236 0.3571 0.7700; 0.1193 0.3544 0.7689; 0.6966 0.8504 0.7657; 0.0151 0.0425 0.2341; 0.5963 0.5382 0.2309; 0.9855 0.5344 0.2296; 0.8373 0.7834 0.2265", "N": "0.7693 0.2227 0.7541; 0.1555 0.3391 0.7367; 0.6804 0.8664 0.7329; 0.4553 0.7170 0.6303; 0.2633 0.1771 0.3690; 0.0282 0.0282 0.2670; 0.5672 0.5510 0.2633; 0.9404 0.6680 0.2458", "O": "0.3997 0.5176 0.7143; 0.1249 0.8932 0.7117; 0.8029 0.5313 0.6828; 0.3502 0.0685 0.6752; 0.7234 0.1668 0.6662; 0.0897 0.6039 0.6443; 0.0071 0.2374 0.6246; 0.7022 0.8856 0.6063; 0.4228 0.2661 0.5986; 0.0962 0.9146 0.5791; 0.6659 0.4308 0.5730; 0.0212 0.5484 0.5625; 0.3935 0.9715 0.5390; 0.7552 0.0889 0.5279; 0.3149 0.6120 0.5214; 0.9992 0.2569 0.5045; 0.7234 0.6347 0.4940; 0.3995 0.2847 0.4778; 0.9650 0.8050 0.4720; 0.3223 0.9193 0.4596; 0.6982 0.3370 0.4367; 0.0561 0.4619 0.4269; 0.6182 0.9819 0.4198; 0.3012 0.6254 0.4011; 0.0209 0.0035 0.3912; 0.7072 0.6589 0.3749; 0.6236 0.2890 0.3551; 0.0020 0.7105 0.3330; 0.3706 0.8224 0.3243; 0.9115 0.3626 0.3166; 0.6024 0.9955 0.2897; 0.3262 0.3677 0.2823", "Hf": "0.5118 0.1975 0.7143; 0.4716 0.7489 0.6954; 0.8106 0.5757 0.6130; 0.7732 0.1274 0.5987; 0.1166 0.9485 0.5107; 0.0755 0.4988 0.4978; 0.4151 0.3178 0.4088; 0.3773 0.8723 0.3952; 0.7177 0.6907 0.3057; 0.6815 0.2440 0.2932", "Zr": "0.0365 0.6485 0.7064; 0.0014 0.1997 0.6937; 0.3414 0.0206 0.6038; 0.3036 0.5755 0.5905; 0.6431 0.3952 0.5014; 0.6009 0.9457 0.4885; 0.9461 0.7657 0.4006; 0.9077 0.3176 0.3864; 0.2475 0.1433 0.3040; 0.2070 0.6925 0.2848"}}, "run_times": ["a crystal's r²SCAN+rVV10 relaxation in VASP, with steps from PET-MAD (12 atoms): 255 s on 16 vCPUs (AMD EPYC).", "a search of the faces with the learned potential PET-MAD, 5 runs (60 to 68 atoms): 226 to 919 s each on 16 vCPUs (AMD EPYC, Intel Xeon).", "a film's r²SCAN+rVV10 relaxation in VASP, with steps from PET-MAD, 8 runs (60 to 68 atoms): 659 to 1,071 s each on 16 vCPUs (AMD EPYC, Intel Xeon).", "relaxations with the learned potential PET-MAD, 3 runs (60 to 68 atoms): 35 to 59 s each on 8 vCPUs (AMD EPYC, Intel Xeon).", "a film's single points in VASP, in r²SCAN+rVV10, r²SCAN, PBEsol and the LDA, with Bader's charges by critic2, 2 runs (60 to 68 atoms): 1,038 to 1,228 s each on 16 vCPUs (AMD EPYC, Intel Xeon).", "a film's one-shot HSE06 single point in VASP, after one in r²SCAN+rVV10, 2 runs (60 to 68 atoms): 1,235 to 1,347 s each on 16 vCPUs (Intel Xeon).", "a crystal's single points in VASP, in r²SCAN+rVV10, r²SCAN, PBEsol and the LDA, with Bader's charges by critic2 (12 atoms): 233 s on 8 vCPUs (AMD EPYC).", "a crystal's one-shot HSE06 single point in VASP, after one in r²SCAN+rVV10, 2 runs (12 atoms): 210 to 269 s each on 8 vCPUs (AMD EPYC).", "a crystal's single points in VASP, in r²SCAN+rVV10, r²SCAN, PBEsol and the LDA, with Bader's charges by critic2 (12 atoms): 322 s on 16 vCPUs (AMD EPYC).", "a molecule's r²SCAN+rVV10 relaxation in VASP, and its single points in the other functionals, 2 runs (3 to 4 atoms): 344 to 457 s each on 16 vCPUs (AMD EPYC, Intel Xeon)."]}